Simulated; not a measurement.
{"step": "CH3N(CH)CH3* → CH3N(C)CH3* + H*", "face": "CoAl(110)", "about": "Part of a network of reactions for the thermal atomic layer deposition of CoAl on itself. The slab was cut from the crystal at rev-vdW-DF2's lattice (a = 2.839 Å), and is 6.2 Å thick, with its lowest 50% of atoms held and Al and Co outermost. It's the face that NiAl and RhAl have lowest in rev-vdW-DF2, and its surface energy is 5% above that of CoAl's own lowest, (210), at the middle of the film's range of chemical potentials. In rev-vdW-DF2's tests of this slab with Cl, CO and an adatom, a finer k-mesh than the energies' moved an energy of adsorption by up to 0.02 eV (0.8%), a wider cell (where the site was the same) by 0.006 eV (0.3%), and more held layers by 0.04 eV (1.9%), where the percentages are of those energies' mean size. The clean slab has no moment in rev-vdW-DF2, but r²SCAN+rVV10 has a magnetic state that is 41 meV an atom lower, which isn't used.", "method": "Plane-wave PAW DFT in our DFT code. rev-vdW-DF2 made the structures and vibrations, from starts that learned potentials proposed, and r²SCAN+rVV10, optB88-vdW and RPBE are single points on those structures. optB88-vdW is close kin to rev-vdW-DF2, so their agreement shows little, and RPBE has no dispersion, so it binds large fragments too weakly. A star marks what is adsorbed. Each fragment is alone in its cell on a clean face, where a film that grows is crowded and rough. Energies are electronic, with no zero-point energy unless they say so. The slab is Al32Co32, with its lowest 32 atoms held, in a cell of 0.91 nm² by 25 Å, with a dipole correction. Its k-mesh is 2×2 shifted for structures and 3×3 shifted for energies, which are extrapolated from a Gaussian smearing of 0.2 eV. Each energy had a search for lower electronic states. rev-vdW-DF2's also tested for a magnet, and the other methods have spin only where it found one. Wavenumbers are with the slab held still, so by the reduced mass the stretch of a bond to one of its atoms is too low, by up to about half where that atom is much the lighter. Reactants and products are each at their lowest found, and apart, from runs that aren't among those timed here. Atoms count as bonded within 1.22 times the sum of their covalent radii plus 0.1 Å, and hollows of different stacking aren't told apart.", "search": "The learned potential PET-MAD began 18 scans and 40 guesses with the bonds half made, and refined the lowest, which it also tried at 24 other places. Another learned potential climbed from 32 copies of the lowest tops. DFT tried 2 of the lowest paths, and a lower one may exist. Moves between sites and conformers are taken to be faster than the step. One calculator jumped between all these structures, which is the likely cause of any warning on its trajectory's energy.", "known_errors": ["Against 15 barriers of small molecules on Ru, Rh, Ir and NiAl, derived from measurements (three are those of functionals that match molecular beams, one of them RPBE), the mean absolute error was 0.41 eV (46% of the mean size) in rev-vdW-DF2, 0.50 (55%) in r²SCAN+rVV10, 0.35 (39%) in optB88-vdW and 0.16 (18%) in RPBE. On average rev-vdW-DF2 put the 7 from the gas 0.56 eV (77%) too low, the 5 splittings on the surface 0.29 eV (31%) too low and the 3 recombinations 0.28 eV (22%) too high. In rev-vdW-DF2, 29 differences between them of over 0.2 eV (0.87 on average) were 58% off, and 86% had the right sign. So rev-vdW-DF2 missed our pass mark (0.2 eV and 25%, with differences under 50% off and 85% right in sign). RPBE met it. Trends between faces are barely tested. No measured case had a halogen, a precursor or a large ligand, or was on Mo or a silicide.", "A random 162 steps were searched again on PET-MAD alone, about three times as hard and from another seed. In rev-vdW-DF2 its top was over 0.1 eV lower (about 14% of a typical barrier) in 24, and that much higher in 11. Only 10 of the lower ones were converged saddles that lead to the products, and those were at most 0.5 eV lower.", "As a test of the program alone, VASP made r²SCAN+rVV10 single points on the same structures for 1099 steps of smaller fragments without spin. Its barriers differed from our DFT code's by a mean 0.004 eV (0.6% of their mean size), and by at most 0.03."], "outcome": "The top is a saddle that was converged on DFT's forces, with a negative curvature along its mode. DFT relaxations from its two sides gave the structures before and after it. Those could stop at 0.05 eV/Å, so either may be a shelf and no true minimum. The saddle's mode hardly changes the reacting C–H distance, so it's mainly another motion, such as a turn, a slide or an approach to the slab.", "top_above_the_reactants_eV": {"r²SCAN+rVV10": 0.06, "optB88-vdW": 0.2, "RPBE": 0.17}, "reaction_energy_eV": {"rev-vdW-DF2": -1.17, "r²SCAN+rVV10": -1.36, "optB88-vdW": -1.09, "RPBE": -1.29, "range": "0.27 eV, 22% of their mean size (0.27 eV without RPBE)", "signs": "agree"}, "rates": {"about": "By transition-state theory, at kT/h over the highest in free energy of the top and the two sides, with no tunnelling, diffusion or count of equivalent paths. Where two fragments meet, a constant is per site, and is to be multiplied by both coverages. The adsorbate's atoms vibrate harmonically on a rigid slab, with imaginary modes and those under 50 cm⁻¹ raised to that, which understates the entropy of what is loosely bound.", "°C": [200, 300, 400], "forward": {"rev-vdW-DF2_zero_point_change_to_the_top_eV": -0.05, "rev-vdW-DF2_prefactor_over_the_top_at_300_°C_per_s": "8.2e+12", "log10_rate_constant_per_s": {"rev-vdW-DF2": [11.6, 11.9, 12.1], "r²SCAN+rVV10": [12.7, 12.8, 12.8], "optB88-vdW": [11.3, 11.6, 11.8], "RPBE": [11.6, 11.9, 12.1], "range": [1.4, 1.2, 1.0], "range_without_RPBE": [1.4, 1.2, 1.0]}}, "backward": {"rev-vdW-DF2_zero_point_change_to_the_top_eV": 0.07, "rev-vdW-DF2_prefactor_over_the_top_at_300_°C_per_s": "4.4e+11", "log10_rate_constant_per_s": {"rev-vdW-DF2": [-3.3, -0.7, 1.1], "r²SCAN+rVV10": [-4.3, -1.6, 0.4], "optB88-vdW": [-2.9, -0.3, 1.4], "RPBE": [-4.7, -1.8, 0.2], "range": [1.8, 1.5, 1.2], "range_without_RPBE": [1.4, 1.3, 1.0]}}}, "in_rev-vdW-DF2": {"apart": {"CH3N(CH)CH3*": "C to 1 Al and 2 Co; N to 1 Al", "CH3N(C)CH3*": "C to 2 Al and 2 Co", "H*": "H to 2 Co"}, "along_the_path": {"before": {"eV_against_the_top_on_the_structures_mesh": -0.19, "parting_C1–H2_Å": 1.11, "bonded": "C to 1 Al and 2 Co; N to 1 Al"}, "top": {"eV_against_the_top_on_the_structures_mesh": 0.0, "parting_C1–H2_Å": 1.15, "bonded": "C to 1 Al and 2 Co; N to 1 Al"}, "after": {"eV_against_the_top_on_the_structures_mesh": -1.22, "parting_C1–H2_Å": 2.85, "bonded": "C to 2 Al and 2 Co; H to 2 Co"}}, "at_the_top": {"bonds_to_the_slab_Å": {"C1–Co(s)": [1.9, 1.99], "C1–Al(s)": [2.2], "N3–Al(s)": [2.17]}, "own_bonds_Å": {"C1–H2": 1.15, "C1–N3": 1.46, "N3–C4": 1.48, "N3–C8": 1.47}, "bader_charge_e": -0.73, "bader_charges_e": {"C1": -0.35, "N3": -1.1, "C4": 0.3, "C8": 0.3}, "work_function_eV": {"clean": 5.0, "with_it": 3.98}, "d_band_centre_of_the_bonded_atoms_when_clean_eV": -0.72, "largest_move_of_a_slab_atom_Å": 0.22, "wavenumbers_cm-1": "324i 103 110 145 189 211 249 278 354 449 553 605 796 961 998 1068 1095 1131 1194 1229 1372 1399 1411 1427 1431 1447 2481 2908 2912 2990 2992 3026 3030", "structure_Å": "C1 0.00 0.00 1.30; H2 -0.14 1.06 1.71; N3 0.92 -0.72 2.19; C4 0.34 -1.83 2.97; H5 1.15 -2.51 3.29; H6 -0.18 -1.42 3.86; H7 -0.39 -2.37 2.37; C8 1.76 0.12 3.06; H9 2.19 0.94 2.48; H10 2.57 -0.49 3.47; H11 1.15 0.54 3.88; Al(s) 1.54 -1.04 0.14; Co(s) 0.54 1.30 -0.10; Co(s) -1.00 -0.82 -0.08"}}, "run_times": ["a search for a fragment's poses with the learned potential PET-MAD (75 atoms): 740 s on 16 vCPUs (AMD EPYC).", "a search for a step's saddles with the learned potential PET-MAD (75 atoms): 881 s on 16 vCPUs (AMD EPYC).", "rev-vdW-DF2 search for a saddle and its ends in our DFT code, with the learned potential PET-MAD choosing the steps, 2 runs (75 atoms): 400 to 864 s each on 16 vCPUs (AMD EPYC).", "rev-vdW-DF2 relaxation of a slab in our DFT code (64 atoms): 17 s on 16 vCPUs (AMD EPYC).", "rev-vdW-DF2 single point on a slab in our DFT code, with a search for lower electronic states, 3 runs (64 to 75 atoms): 11 to 544 s each on 16 vCPUs (AMD EPYC).", "r²SCAN+rVV10 single point on a slab in our DFT code, with a search for lower electronic states, 2 runs (64 to 75 atoms): 66 to 105 s each on 16 vCPUs (AMD EPYC).", "optB88-vdW single point on a slab in our DFT code, with a search for lower electronic states, 2 runs (64 to 75 atoms): 23 to 42 s each on 16 vCPUs (AMD EPYC).", "RPBE single point on a slab in our DFT code, with a search for lower electronic states, 2 runs (64 to 75 atoms): 18 to 33 s each on 16 vCPUs (AMD EPYC).", "searches for saddles and their ends with a learned potential, and not DFT (75 atoms): 20 s on one shared H100.", "rev-vdW-DF2 force constants of an adsorbate by finite differences in our DFT code, 2 runs (75 atoms): 359 to 561 s each on 16 vCPUs (AMD EPYC)."]}